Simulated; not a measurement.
{"formula": "Mn3Al2Si3O12", "space_group": "Ia-3d", "property": "relaxed structure and ground state", "method": {"name": "r²SCANh", "program": "dft", "in_general": "The crystal is relaxed with density functional theory in a plane-wave PAW code, using r²SCANh, a hybrid of r²SCAN with a tenth of exact exchange, with spin. DFT starts from a learned potential's guess (PET-MAD or PET-OMat) where that lies near the starting structure, and from the starting structure too where the guess goes far. A few collinear magnetic orders are tried wherever a moment survives, and the relaxation keeps the starting symmetry unless such an order lowers it. All this is at 0 K, for perfectly ordered crystals, without zero-point energy, spin–orbit coupling, a Hubbard U or long-range dispersion forces. Here r²SCAN relaxes each crystal first and searches its magnetic orders. r²SCANh then relaxes it again on a coarser k-mesh, and its energy is corrected to the usual mesh by the change that r²SCAN shows between the two. That leaves an error of about 2 meV per atom in an insulator, and up to 20 in a metal. Where both functionals give a crystal no moments and a gap of over 0.15 eV, and r²SCAN shows that the coarser mesh displaces its structure, that is corrected in the same way."}, "structure": {"cell": {"a": 11.583}, "sites": [["Mn", "24c", 0.125, 0, 0.25], ["Al", "16a", 0, 0, 0], ["Si", "24d", 0.375, 0, 0.25], ["O", "96h", 0.035, 0.0477, 0.6523]], "relaxed_in": "r²SCANh", "starting_structure": "a measured one from the Crystallography Open Database", "before_relaxation": {"space_group": "Ia-3d", "cell": {"a": 11.615}, "sites": [["Mn", "24c", 0.125, 0, 0.25], ["Al", "16a", 0, 0, 0], ["Si", "24d", 0.375, 0, 0.25], ["O", "96h", 0.0348, 0.0479, 0.6523]]}}, "values": {"volume_Å3_per_atom": 9.71, "density_g_per_cm3": 4.23, "formation_energy_eV_per_atom": -2.867, "band_gap_eV": 5.03, "least_direct_gap_eV": 5.07, "magnetic_order": "antiferromagnetic", "net_spin_moment_μB_per_formula_unit": 0.0, "largest_atomic_spin_moment_μB": 4.35}, "measured": ["Measured at 298 K: a = 11.615 Å (Rodehorst et al., American Mineralogist 87, 542, 2002; COD 9002692). The relaxed volume is 0.8% smaller. In the measured cell, the relaxed fractional coordinates put every atom within 0.01 Å of its measured place."], "notes_on_the_results": {"notes": ["Relaxed Mn₃Al₂Si₃O₁₂: space group Ia-3d, 80 atoms in the primitive cell, 9.71 Å³ per atom, 4.23 g/cm³", "Neighbours: Mn has 8 O (4 at 2.24 and 4 at 2.40 Å). Al has 6 O at 1.89 Å [AlO₆ octahedron]. Si has 4 O at 1.63 Å [SiO₄ tetrahedron, angles 101 to 114°]. O has 1 Si at 1.63 Å, 1 Al at 1.89 Å (Si–O–Al 133°) and 2 Mn at 2.24 and 2.40 Å. The shortest Mn–Si distance is 2.90 Å, Mn–Al 3.24 Å, Al–Si 3.24 Å, Mn–Mn 3.55 Å and Si–Si 3.55 Å.", "Formation energy: −2.867 eV per atom, from antiferromagnetic δ-Mn (space group Im-3m, not its usual form), fcc Al (space group Fm-3m), Si (space group Fd-3m) and O₂ molecules.", "Magnetism: antiferromagnetic, with no net moment. Spins are opposed in 2/3 of the Mn–Mn pairs at 3.55 Å. The moments within atomic spheres, whose radii are about 0.4 of each atom's shortest bond and so grow with it, are Mn ±4.35; O ±0.04 and 0.00 μB. r²SCAN searched the magnetic orders from 20 collinear starts, and its best with opposed spins was then relaxed in r²SCANh, as were parallel spins. In r²SCANh it lies 3.8 meV per Mn below them. In r²SCAN itself, the best order with opposed spins lies 6.1 meV per Mn below parallel spins.", "r²SCAN had relaxed the crystal to 9.78 Å³ per atom.", "Band gap (r²SCANh): 5.03 eV, indirect, from H to Γ. The least direct gap is 5.07 eV, at Γ. On this structure r²SCAN's gap is 3.68 eV, and its least direct gap is 3.72 eV."]}, "run_times": {"this_calculation": ["The learned potential PET-OMat, first guess at the structure, which DFT may not use (80 atoms): 19 s on 4 vCPUs (Intel Xeon).", "r²SCAN single point, 26 runs (80 atoms, spin-polarised): from 10 s (2×2×2 k-mesh, light settings) to 72 s (4×4×4 k-mesh) on 16 vCPUs, summing to 11 min.", "r²SCAN single point, 3 runs (80 atoms, 2×2×2 k-mesh, spin-polarised): from 30 s (light settings) to 35 s on 4 vCPUs (AMD EPYC), summing to 95 s.", "r²SCAN relaxation (80 atoms, 3×3×3 k-mesh, spin-polarised, 5 steps): 36 s on 16 vCPUs (AMD EPYC).", "r²SCANh single point, 2 runs (80 atoms, 2×2×2 k-mesh, spin-polarised): 42 to 59 s each on 32 vCPUs (AMD EPYC).", "r²SCANh single point (80 atoms, 2×2×2 k-mesh, spin-polarised): 1.7 min on 16 vCPUs (Intel Xeon).", "PBEsol+U single point, 2 runs (80 atoms, 2×2×2 k-mesh, spin-polarised): 30 to 37 s each on 4 vCPUs (AMD EPYC).", "r²SCANh single point, 2 runs (80 atoms, 2×2×2 k-mesh, spin-polarised): 4.1 to 4.5 min each on 32 vCPUs (AMD EPYC).", "r²SCANh relaxation, 2 runs (80 atoms, 2×2×2 k-mesh, spin-polarised, 4 steps): 8.0 to 16 min each on 32 vCPUs (AMD EPYC).", "r²SCAN single point with band energies, 2 runs (80 atoms, 4×4×4 k-mesh, spin-polarised): 78 s (bands at 14 k-points) and 2.2 min (bands at 24 k-points) on 16 vCPUs (AMD EPYC).", "Together these used 23 vCPU-hours."]}}